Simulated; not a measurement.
{"formula": "Mn3B7O13I", "space_group": "F-43c", "property": "a calculation that gave no result", "of": {"calculation": "magnetocrystalline anisotropy", "settings": {"functional": "r2SCAN", "self-consistent": false}}, "method": {"name": "magnetocrystalline anisotropy, for the crystal as relaxed in r²SCAN+U (U = 1.7 eV on Mn)", "program": "dft"}, "notes": ["The remaining notes are on the crystal's structure and ground state.", "In our tests on oxides of divalent Mn or Ni, the gap in r²SCAN with a U was mostly too narrow, by up to 1.8 eV.", "r²SCAN+U can choose the wrong magnetic order, or give one to a crystal that really has none."], "structure": {"cell": {"a": 12.321}, "sites": [["Mn", "24c", 0, 0.25, 0.25], ["B", "24d", 0.25, 0, 0], ["B", "32e", 0.0794, 0.0794, 0.0794], ["O", "8a", 0, 0, 0], ["O", "96h", 0.022, 0.0938, 0.1798], ["I", "8b", 0.25, 0.25, 0.25]], "relaxed_in": "r²SCAN+U (U = 1.7 eV on Mn)", "starting_structure": "a calculated one from the Materials Project"}, "ground_state": {"method": "r²SCAN+U", "program": "dft", "energy_above_hull_meV_per_atom": 0, "magnetic_order": "antiferromagnetic"}, "notes_on_the_results": {"notes": ["The anisotropy is not settled, since the spins' response to spin–orbit coupling comes out unstable. An unstable response may be the method's fault, or the calculated collinear order may be no minimum."]}, "run_times": {"this_calculation": ["r²SCAN single point with force-theorem magnetic anisotropy, stopped by an error, 3 runs (48 atoms, 3×3×3 k-mesh, spin-polarised): 73 s to 2.2 min each on 16 vCPUs (AMD EPYC), summing to 5.0 min."]}}